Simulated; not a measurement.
{"formula": "Tl3La(BO3)4", "space_group": "R32", "property": "refractive index and optical absorption", "method": {"name": "r²SCAN by independent particles, moved to HSE06's gap, without excitons, local fields, phonons or spin–orbit coupling", "program": "dft", "known_error": "In our tests on 54 crystals with direct gaps over 1.2 eV, it missed the refractive index measured below the gap by 3% on average, while Abbe numbers were about a quarter too high, and absorption near the edge was often only half the measured."}, "notes": ["The onsets share the error of HSE06's gap. In our tests on 150 semiconductors to which it gave 1 to 4 eV, HSE06 missed the measured gap by 0.3 eV on average, and was up to about 1 eV too narrow in ionic ones.", "The remaining notes are on the crystal's structure and ground state.", "The gap in r²SCAN is typically 20 to 30% too narrow, by our tests."], "structure": {"cell": {"a": 10.127, "c": 8.382}, "sites": [["Tl", "9d", 0.5351, 0, 0], ["La", "3a", 0, 0, 0], ["B", "3b", 0, 0, 0.5], ["B", "9e", 0.4595, 0, 0.5], ["O", "9e", 0.5951, 0, 0.5], ["O", "9e", 0.8645, 0, 0.5], ["O", "18f", 0.0061, 0.2004, 0.1734]], "relaxed_in": "r²SCAN", "starting_structure": "a calculated one from the Alexandria database"}, "values": {"refractive_index_at_long_wavelengths": 1.91, "electronic_permittivity": 3.66, "refractive_index_at_589_nm": 1.96, "refractive_index_at_589_nm_by_polarisation": {"across c": 2.0, "along c": 1.88}, "birefringence_at_long_wavelengths": 0.1, "birefringence_at_589_nm": 0.117, "abbe_number": 26, "onset_of_direct_absorption_at_1_per_μm_eV": 3.88, "onset_above_band_gap_eV": 0.74, "onset_of_direct_absorption_at_10_per_μm_eV": 4.51, "direct_absorption_at_589_nm_per_μm": 0, "efficiency_of_an_ideal_solar_cell_0.5_μm_thick_by_direct_absorption_percent": 0.1}, "ground_state": {"method": "r²SCAN", "program": "dft", "energy_above_hull_meV_per_atom": 33, "magnetic_order": "none"}, "notes_on_the_results": {"notes": ["Every transition is moved up by 1.09 eV, which makes the least direct gap 3.61 eV, as in HSE06. The band gap in HSE06 is 3.14 eV, and without phonons nothing is absorbed between the two.", "The transition across r²SCAN's least direct gap, at Γ, is forbidden or nearly so: its Kane energy 2|p|²/m is under 0.01 eV. The first transition at that point whose mean Kane energy is 1 eV or more lies 1.03 eV higher.", "Some polarisation reaches 1 per μm at 3.86 eV, and at 4.45 eV all of them do, a spread of 0.59 eV. By axis, it is first reached at 3.86 eV across c and 4.45 eV along c.", "Up to 11 eV, the mean ε₂, smoothed by 0.1 eV, has peaks of 3.0 at 6.4 eV, 2.5 at 8.7 eV and 3.6 at 10.1 eV.", "Sunlight (AM1.5G) offers 1.2 mA/cm² above the band gap of 3.14 eV, of which a film 500 nm thick on a mirror, with no reflection at its front, absorbs 0.1 by direct transitions. With only the radiative loss of a perfect absorber with that gap, a film's efficiency would be 0.1%. With so indirect a gap a real film also absorbs with a phonon's help, as silicon does, and could be far more efficient.", "Local fields, which are strong in a molecule or a molecular ion, would lower the index most along its bonds, and can halve the birefringence. If p, d or f levels of Tl form a band edge, spin–orbit coupling mixes them, which can brighten a weak or forbidden transition, though not one that parity forbids, and can shrink the spread between polarisations. r²SCAN misplaces the f levels of La, so the transitions from or to them are unreliable."]}, "run_times": {"this_property": ["HSE06 single point with band energies (20 atoms, 54 k-points, bands at 2 k-points): 48 s on 16 vCPUs (Intel Xeon).", "r²SCAN single point with independent-particle optics (20 atoms, 80 k-points, 135 bands, k·p interpolation between the k-points): 58 s on 4 vCPUs (Intel Xeon).", "r²SCAN single point with independent-particle optics (20 atoms, 80 k-points, 1 k-point for the optics, 43 empty bands): 22 s on 4 vCPUs (Intel Xeon).", "Together these used 18 vCPU-minutes."]}}